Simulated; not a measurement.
{"formula": "Eu2Si", "space_group": "Pnma", "property": "orbital make-up of the electronic states", "method": {"name": "r²SCAN, with Löwdin's projections of the states", "program": "our DFT code", "known_error": "In our tests on 61 crystals, our DFT code and VASP agreed within 0.05 eV on a centre and 1 point on a share nine times in ten, but another choice of orbitals often changes a share by 10 to 60% of itself, and typically moves a centre by 0.1 eV, or by 0.3 for an early metal's d and 0.7 for a metal's p."}, "notes": ["Our DFT code projects the states on free atoms' orbitals, made orthogonal by Löwdin's method, and our own script averages over energy, so counts and shares are approximate.", "A shell's centre is the mean energy of the middle 80% of its filled states, over all its element's atoms, and its marks are the means around their 10% and 90% points. Its count includes its share of the bonds, so a formally empty shell has one too.", "Energies are from the Fermi level, and states are counted down to −12 eV, or −17 for Eu 5d and Si 3p. A shell may have gaps between its marks, so its centre is a mean and needn't be a level. Weight in a distant band can pull a mark far out, and the centre too.", "Densities of states are of both spins, and are converged to about 5%, except beside narrow peaks and in dips. Those at the Fermi level are averaged over about 0.1 eV, so beside a steep edge they take in its tail.", "The rest of the states lies in shells that aren't named, such as most elements' outer s, or in no orbital, as between the atoms. Most metals' empty p shells aren't projected on, so their neighbours' counts and shares take in part of that weight.", "The d shell of Eu is wide enough to take in part of the neighbours' states, so its weight in the filled states and at the Fermi level can be too high.", "These states are calculated without spin–orbit coupling, which would split Eu 4f.", "The remaining notes are on the crystal's structure and ground state.", "r²SCAN puts Eu's filled 4f levels too high, which narrows the gap of a compound of divalent Eu or closes it, and its volume can be 5% too small.", "r²SCAN can choose the wrong magnetic order in a metal."], "caution": "The crystal's structure or ground state is in some doubt; see the notes after the results.", "structure": {"cell": {"a": 7.607, "b": 4.901, "c": 9.397}, "sites": [["Eu", "4c", 0.0256, 0.25, 0.1798], ["Eu", "4c", 0.1538, 0.25, 0.5759], ["Si", "4c", 0.246, 0.25, 0.8917]], "relaxed_in": "r²SCAN", "starting_structure": "a measured one from the Crystallography Open Database"}, "values": {"filled_shells": {"Eu 5d": {"electrons_per_atom": 1.5, "centre_eV": -2.06, "lower_mark_eV": -6.5, "upper_mark_eV": -0.5}, "Eu 4f": {"electrons_per_atom": 6.8, "centre_eV": -0.43, "lower_mark_eV": -0.6, "upper_mark_eV": -0.3}, "Si 3p": {"electrons_per_atom": 3.0, "centre_eV": -1.53, "lower_mark_eV": -2.6, "upper_mark_eV": -0.8}}, "states_at_the_fermi_level_per_eV_per_atom": 0.26, "mean_states_per_eV_per_atom_in_ranges_from_the_fermi_level": {"−1.5 to 0 eV": 3.74, "−0.3 to 0 eV": 1.98, "0 to 0.3 eV": 0.4, "0 to 1.5 eV": 0.75}, "shares_at_the_fermi_level_percent": {"Eu 4f": 58, "Eu 5d": 25, "Si 3p": 13, "the rest": 4}, "states_at_the_fermi_level_per_eV_per_atom_of_its_element": {"Eu 5d": 0.1, "Eu 4f": 0.23, "Si 3p": 0.1}}, "ground_state": {"method": "r²SCAN", "program": "our DFT code", "energy_above_hull_meV_per_atom": 0, "magnetic_order": "ferromagnetic"}, "notes_on_the_results": {"notes": ["Within 1.5 eV of the Fermi level the density of states, per eV and atom and averaged over about 0.1 eV, is highest (14.50) at −0.45 eV. It stays above half of that from −0.58 to −0.28 eV. Within 1.5 eV of the Fermi level it is lowest (0.24) at +0.05 eV.", "The remaining notes are on the crystal's structure and ground state.", "Its volume ends 5% smaller than in the measured structure from which it began, which is beyond the usual error."]}, "run_times": {"this_property": ["Our DFT code, r²SCAN single point with density of states (12 atoms, 140 k-points, 882-point k-mesh for the density of states, spin-polarised): 2.0 min on 16 vCPUs (AMD EPYC)."]}}